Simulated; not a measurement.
{"series": "The residual resistivity of metals with Br on sites of the host, about 6 for each 100 of all the crystal's sites", "what_changes": "the host", "about": "These values are gathered from the members' own records, and the series may have further members that aren't given here. A pair of members is compared in the methods that have both. The methods disagree on it if two put it in opposite orders, each by more than any stated margin, and it's otherwise too close to tell if one is within that margin. Signs are counted likewise. A percentage is null where the mean size is within the margin. Agreement between methods doesn't show that they're right.", "quantities": [{"quantity": "the residual resistivity, in µΩ·cm", "methods_and_checks": ["The Kubo–Greenwood formula on plane-wave DFT in VASP, with our own extrapolation from an added scattering rate η to none, in three random supercells of about 200 sites, with their atoms at rest after relaxations by a learned potential and then PBEsol. The cells' scatter leaves a value unsure by several per cent or more, in all the methods alike, so close members' order is unsure. We didn't calculate whether a crystal would hold so much disorder. We compared about 680 of our results with about 3 defects for each 100 sites, in PBEsol, with the dilute limit by another method and program, which they needn't match exactly. In hosts with ample carriers, about 530 defects with no spin gave a median of 0.99 times that limit, with four fifths between 0.78 and 1.22 times, and all between 0.3 and 2.5. Another 70 weak scatterers, whose limit is under 5 µΩ·cm, gave 0.8 to 2.3 times, and 34 that were run with spin 0.2 to 1.9. In semimetals and other hosts with few carriers, 46 gave 0.1 to 3.3 times. That leaves out the cases that we call unresolved and ten whose guests lay in another place, and no larger amount was compared. The functionals share these errors, so their spread is no bound on them. This method narrowly passed its lab check on crystals. r²SCAN (or PBEsol, for three with moments) was off by a factor of 1.32 on average, where our limit for passing is 1.35, against the measured residual resistivities of 21 crystals with 2 to 26% of vacancies or solutes. It gave 0.6 to 1.3 times the measured value, but 3.5 times for one nitride whose perfect crystal is unstable. It put in the right order all ten pairs that differ only in amount, and whose measured values differ by over 20%. None had interstitials or exchanged atoms, and none was of NiAl, TiN, Ru, Mo, Rh or Ir."], "members": [{"member": "Cu (fcc), with 5.8 for each 100 of all its sites", "r²SCAN": 51.6, "PBEsol": 50.8, "LDA": 50.3}, {"member": "Al (fcc), with 5.8 for each 100 of all its sites", "note": "In the relaxation up to 38% of a cell's atoms on sites moved by over 0.6 Å, so the lattice has partly rebuilt itself, and the name says only how it began. A cell changed its shape by 9%, which a film's surroundings might not allow.", "r²SCAN": 26.6, "PBEsol": 23.9, "LDA": 23.6}, {"member": "Ir (fcc), with 5.8 for each 100 of all its sites", "r²SCAN": 28.4, "PBEsol": 28.3, "LDA": 28.1}, {"member": "Mo (bcc), with 6.0 for each 100 of all its sites", "r²SCAN": 51.9, "PBEsol": 49.7, "LDA": 48.9}, {"member": "Rh (fcc), with 5.8 for each 100 of all its sites", "r²SCAN": 23.3, "PBEsol": 23.0, "LDA": 22.9}, {"member": "Ru (hcp), with 6.2 for each 100 of all its sites", "r²SCAN": 53.9, "PBEsol": 53.8, "LDA": 53.3}, {"member": "Ta (bcc), with 6.0 for each 100 of all its sites", "r²SCAN": 46.6, "PBEsol": 43.6, "LDA": 42.6}], "agreement": {"margin": 2.0, "all methods": {"on_each_member's_sign": {"agree": 7, "disagree": 0}, "on_each_pair's_order": {"agree": 17, "disagree": 0, "too_close_to_tell": 4}}, "PBEsol against r²SCAN": {"on_each_member's_sign": {"agree": 7, "disagree": 0}, "on_each_pair's_order": {"agree": 17, "disagree": 0, "too_close_to_tell": 4}, "mean_difference": -1.31, "mean_absolute_difference_as_percent_of_the_mean_size": 3.3, "mean_absolute_difference_in_changes_between_members_as_percent_of_their_mean_size": 9.5}, "LDA against r²SCAN": {"on_each_member's_sign": {"agree": 7, "disagree": 0}, "on_each_pair's_order": {"agree": 17, "disagree": 0, "too_close_to_tell": 4}, "mean_difference": -1.8, "mean_absolute_difference_as_percent_of_the_mean_size": 4.5, "mean_absolute_difference_in_changes_between_members_as_percent_of_their_mean_size": 11.3}}}]}